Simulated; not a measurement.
{"film": "amorphous In–Zn oxide (In:Zn = 2:1)", "defect": "an oxygen vacancy", "series": "Oxygen vacancies in amorphous In–Zn oxide (In:Zn = 2:1), from site to site", "method": "Plane-wave PAW DFT in our DFT code, at the one k-point (¼, ¼, ¼) and at the film's own fixed lattice. r²SCAN found the structures, with the middle of a smooth cutoff at 330 eV in the searches and then at 540 eV. HSE06, DD-PBE0 and HISS are single points at those structures, at 510 eV. DD-PBE0 has 1/ε∞ = 0.246 of exact exchange, by the film's calculated ε∞, and HISS is a double range-separated hybrid. An even number of electrons was relaxed without spin, and then tested for a lower magnetic state in r²SCAN, but in the hybrids only at saddles with a narrow gap. \"HSE06, relaxed\" is no single point, but has each structure converged again in HSE06. At each charge DFT relaxed starting structures about the site, and for a full shell that stayed there a learned potential proposed more. The lowest form at the site was taken, which needn't be the lowest in the cell. Where hops were searched, it then settled, step by step, into any lower minimum that it reaches with its electrons kept, either over less than 0.2 eV or, if that minimum is no hop away, by a way no higher than its lowest hop. Values are for the settled form unless they say otherwise. A vacancy lies at that O site of the perfect film which is left over when all O are matched to those by the least movement, so it can move while trapped electrons stay on some of the same metals. An ionised one often settles at another site, and its main level then includes that move. Annealing, which wasn't done, would let an ionised one find lower sites and the glass close up further about it, and so raise its levels. A formation energy has the Fermi level at the conduction edge, counts O from ½O₂ and H from ½H₂ at rest, and has Kumagai and Oba's correction for a charge's images. A level (q/q′) is the Fermi level at which those charges tie. Levels are counted from the same method's conduction edge in the perfect cell, with its atoms at rest, so a negative one is in the gap and a positive one in the band. That edge is at Γ, from a 2×2×2 mesh. Electrons that spread over more than a quarter of the atoms are the band's, and give no value. Atoms' shares and charges, lengths and harmonic wavenumbers are r²SCAN's. A free energy adds the ideal gas and three modes for each atom that comes or goes, and no other change in the film's vibrations or edges. To see whether the glass itself had relaxed, each full shell's form was undone, with any missing O put back in the best of up to 25 holes. A form one hop away wasn't, and may include such a gain. It's the end of one of the lowest few hops, and others may end lower. In, Ga and Zn count as bonded to O within 2.65, 2.35 and 2.5 Å, and to H within 2.45, 2.2 and 2.25. A bond to O is broken or made if it passes that by 0.15 Å on both sides. Coordinates are in Å from the O, the vacant site, the H or the middle of two H.", "film's_making": "The film is modelled by 8 cubic, periodic and stoichiometric cells of 168 atoms, with no surface and no hydrogen of their own. A learned potential cooled each from a melt, at 30 K/ps from 1,900 to 700 K, at no pressure. Most compositions were cooled more slowly, but those like this one then tend to crystallise. r²SCAN relaxed the cells to zero pressure, though a cube keeps a shear stress of about 1 GPa, and aged them: it put a vacancy (neutral, and +2) or a proton at each O, or a hydride beside each metal atom, relaxed, undid that and relaxed again, and kept any form that was over 0.04 eV lower with no O–O or metal–metal bond. A wider search can still find lower ones. A sputtered or ALD film isn't made so, and its structure may differ.", "known_errors": "At 34 sites r²SCAN's search was repeated with twice the effort and another seed. Of their 60 forms, 49 kept their energy within 0.05 eV. Seven came out lower, by up to 0.4 eV (about 30% of r²SCAN's gap), and four higher, by up to 0.75. Forms in five compositions were relaxed again in cells eight times as large, in r²SCAN at the lower cutoff and with no new search. Some bare vacancies then gave their electrons to the band, and fell by 0.4 to 1.5 eV (30% of r²SCAN's gap or more), so the small cell can hold forms that a film wouldn't. They were all three neutral ones whose filled level lay within 0.3 eV of the conduction edge, three of 13 from there to 0.7, and seven of nine at +1 within 0.6, but none of 13 deeper forms. With electrons kept at the defect, 39 levels moved by 0.05 eV (root mean square; 4% of that gap), and 81 formation energies by 0.06, but 20 others, in which more than five atoms move over 0.5 Å, by 0.18 (15%). At the same structures, 16 r²SCAN levels differed in VASP by 0.04 eV, and 40 formation energies by 0.07 (root mean squares; 3 and 5% of the gap). From each method's conduction edge, 29 levels lay on average 0.57 eV higher in r²SCAN than in the RPA with G₀W₀'s edge, and 0.40 higher in HSE06 (19 and 14% of G₀W₀'s gap). DD-PBE0's and HISS's differed from the RPA's by 2 and 5% of it (root mean squares), though their gaps are 17% wider. Where the ionised vacancy barely stays at its site, how far it settles depends on the search. ", "lab_check": "We found no measured thermodynamic level or formation energy of this defect in an amorphous film, so those and their trends with composition are unchecked. In crystalline ZnO, each method makes the vacancy deep, with no stable +1 charge, as is observed. Its filled level's depth there was 32% (1.0 eV) less than its absorption peak's energy in HSE06, which misses our bar of 0.8 eV, and 9 to 11% less in DD-PBE0 and HISS. With no bar set, 53 neutral vacancies' filled levels in amorphous InGaZnO₄ were compared with the mean optical depths of states in two sorts of transistor, which were put down to vacancies only by comparison with DFT. On average HSE06's were 17 and 31% too shallow, DD-PBE0's 36 and 13% too deep, and HISS's within 15%. HSE06's gap of amorphous InGaZnO₄ is 21% under measured ones, and DD-PBE0's and HISS's are 8 to 9% over.", "cell": {"atoms": "In48 Zn24 O96", "side_Å": 13.01, "film's_density_g/cm³": 6.48}, "site": "cell 6, site 77 (InZn2), an O that was chosen at random, apart from its cell's others", "that_O_in_the_perfect_film": {"its_metals_(and_how_many_O_each_has)": "Zn at 1.87 Å (4 O), In at 2.04 Å (5 O), Zn at 2.05 Å (5 O)", "Bader_charge_e": -1.27, "electron's_potential_energy_over_the_mean_at_O_eV": 0.33, "atoms_within_3.5_Å_xyz": "O 0.00 0.00 0.00; Zn 0.28 -1.59 0.94; In -1.08 1.70 0.27; Zn 1.67 0.46 -1.10; O 0.55 0.55 -2.77; O 2.11 -1.56 -1.35; O -2.90 0.53 0.43; O 2.52 1.75 0.05; O -1.94 1.75 -1.70; In -2.75 -0.29 -1.65; O -1.22 -1.97 2.38; O 2.05 -2.41 1.35"}, "cell's_gap_eV": {"r²SCAN": 0.78, "HSE06": 1.84, "DD-PBE0": 2.48, "HISS": 2.74, "HSE06, relaxed": 1.9}, "calculated_static_permittivity_in_the_correction": 14.2, "charges": [{"charge": "+2", "starting_structures": "28, of which 7 went to another place or bonding", "has_settled_at_another_O_site": {"its_metals_(and_how_many_O_each_has)": "In at 2.07 Å (4 O), In at 2.15 Å (5 O), In at 2.17 Å (6 O)", "Bader_charge_e": -1.27, "electron's_potential_energy_over_the_mean_at_O_eV": 0.56}, "from_the_chosen_site_Å": 5.68, "film's_change": {"furthest_move": "O by 2.88 Å", "move_over_0.5_Å": "4 O, 1 Zn and 1 In", "bonds_broken": "4 In–O and 3 Zn–O", "bonds_made": "4 In–O and 6 Zn–O"}, "atoms_within_3.5_Å_xyz": "O 1.55 -1.47 0.52; In -0.16 -2.37 -0.23; In -1.55 0.52 1.88; O -1.03 -1.58 -1.92; O -2.70 0.43 0.01; O -1.00 2.43 0.88; Zn 0.91 2.47 1.12; O -0.09 -0.63 2.85; O 1.73 2.39 -0.76; O -1.69 -2.34 1.15; In 1.17 1.46 -2.62; O 1.94 1.24 2.24; Zn 2.95 -1.11 -0.70; O 2.50 -0.12 -2.35; In -2.85 -0.66 -1.84; In -2.35 2.46 -0.82", "formation_energy_eV": {"r²SCAN": 1.77, "HSE06": 1.73, "DD-PBE0": 2.32, "HISS": 2.73, "HSE06, relaxed": 1.77}, "of_which_the_images'_correction_in_r²SCAN_eV": 0.38, "formation_energy_at_the_chosen_site,_before_it_settles_eV": {"r²SCAN": 3.24, "HSE06": 3.37, "DD-PBE0": 3.96, "HISS": 4.45, "HSE06, relaxed": 3.39}}, {"charge": "+1", "starting_structures": "5", "trapped_electrons": {"of_the_highest_filled_level": "In with 4 O has 21% (and gains 0.40 e), Zn with 3 O has 20% (and gains 0.29 e)", "closest_of_those_metals": "In–Zn at 2.88 Å, against 3.63 in the perfect film"}, "film's_change": {"furthest_move": "Zn by 1.41 Å", "move_over_0.5_Å": "3 Zn, 5 O and 3 In", "bonds_broken": "5 In–O and 2 Zn–O", "bonds_made": "3 In–O and 3 Zn–O"}, "trapped_electrons'_Kohn–Sham_level_eV": {"r²SCAN": -0.85, "HSE06": -1.5, "DD-PBE0": -2.13, "HISS": -2.19, "HSE06, relaxed": -1.48}, "formation_energy_eV": {"r²SCAN": 3.2, "HSE06": 3.11, "DD-PBE0": 3.42, "HISS": 3.78, "HSE06, relaxed": 3.13}, "of_which_the_images'_correction_in_r²SCAN_eV": 0.1}, {"charge": "0", "starting_structures": "26", "trapped_electrons": {"of_the_highest_filled_level": "In with 4 O has 21% (and gains 0.67 e), Zn with 3 O has 20% (and gains 0.45 e)", "closest_of_those_metals": "In–Zn at 2.60 Å, against 3.63 in the perfect film"}, "film's_change": {"furthest_move": "Zn by 1.37 Å", "move_over_0.5_Å": "4 Zn, 2 In and 5 O", "bonds_broken": "5 In–O and 2 Zn–O", "bonds_made": "2 In–O and 4 Zn–O"}, "atoms_within_3.5_Å_xyz": "Zn -0.07 -0.48 1.65; In -0.99 1.53 0.28; Zn 2.09 0.44 -1.19; O 0.62 0.53 -2.57; O 0.90 -2.19 1.53; O 2.13 -1.57 -1.22; O -1.98 1.66 -1.68; O 2.52 1.79 0.06; O -3.03 0.59 0.46; In -3.08 -0.24 -1.57; In 0.78 -1.57 -3.01; O -1.51 -1.73 2.62; O -0.04 3.49 0.01", "trapped_electrons'_Kohn–Sham_level_eV": {"r²SCAN": -0.55, "HSE06": -1.12, "DD-PBE0": -1.74, "HISS": -1.66, "HSE06, relaxed": -1.18}, "formation_energy_eV": {"r²SCAN": 2.87, "HSE06": 2.51, "DD-PBE0": 2.52, "HISS": 2.78, "HSE06, relaxed": 2.49}}], "level_(+2/0)_from_the_conduction_edge_eV": {"r²SCAN": 0.55, "HSE06": 0.39, "DD-PBE0": 0.1, "HISS": 0.03, "HSE06, relaxed": 0.36}, "stable_charge_at_the_conduction_edge,_before_any_hop": {"r²SCAN": "+2", "HSE06": "+2", "DD-PBE0": "+2", "HISS": "+2", "HSE06, relaxed": "+2"}, "those_methods_agree_on_it": true, "levels_with_every_charge_at_the_chosen_site_eV": {"(+2/0)": {"r²SCAN": -0.19, "HSE06": -0.43, "DD-PBE0": -0.72, "HISS": -0.83, "HSE06, relaxed": -0.45}, "(+2/+1)": {"r²SCAN": -0.04, "HSE06": -0.25, "DD-PBE0": -0.54, "HISS": -0.66, "HSE06, relaxed": -0.26}, "(+1/0)": {"r²SCAN": -0.33, "HSE06": -0.61, "DD-PBE0": -0.9, "HISS": -1.0, "HSE06, relaxed": -0.64}}, "correlation_energy_U_there,_the_second_electron's_level_less_the_first's_eV": {"r²SCAN": -0.29, "HSE06": -0.35, "DD-PBE0": -0.36, "HISS": -0.34, "HSE06, relaxed": -0.39}, "notes": ["At charge +2, it settled further once its search was pooled with another in this cell.", "At charge +2, the film doesn't go back once the defect is undone, but in r²SCAN stays 0.14 eV over where it began.", "At charge +1, the program warns of unconfirmed_state in HSE06 and DD-PBE0.", "At charge 0, the film doesn't go back once the defect is undone, but in r²SCAN stays 0.12 eV over where it began."], "note_on_the_runs": "A run of rough relaxations has up to four, with the time of all and the steps of the longest.", "run_times": ["rough r²SCAN relaxations of a search, in our DFT code, 27 runs (167 to 168 atoms): 49 to 1,166 s each on 4 vCPUs (AMD EPYC, Intel Xeon).", "relaxations with a learned potential, and not DFT, 2 runs (167 atoms): 7 to 9 s each on one shared H100.", "rough r²SCAN relaxations of a search, in our DFT code, 10 runs (167 to 168 atoms): 54 to 651 s each on 8 vCPUs (AMD EPYC).", "r²SCAN relaxation and single point, in our DFT code, 7 runs (167 to 168 atoms): 157 to 741 s each on 8 vCPUs (AMD EPYC, AMD EPYC 9755).", "single points in HSE06, DD-PBE0, HISS, with the search for lower states, in our DFT code (167 atoms): 48 s on one H100.", "HSE06 relaxation and single point, in our DFT code, 2 runs (167 atoms): 20 to 28 s each on one H100.", "single points in HSE06, DD-PBE0, HISS, with the search for lower states, in our DFT code, 4 runs (167 to 168 atoms): 37 to 153 s each on one H200.", "HSE06 relaxation and single point, in our DFT code, 3 runs (167 to 168 atoms): 20 to 57 s each on one H200.", "the molecule O₂ in each method, in our DFT code (2 atoms): 246 s on 8 vCPUs (AMD EPYC).", "r²SCAN force constants by finite differences, in our DFT code (168 atoms): 188 s on 8 vCPUs (AMD EPYC).", "single points in r²SCAN, HSE06, DD-PBE0, HISS, with the search for lower states, in our DFT code (168 atoms): 130 s on one H200.", "single points in HSE06, with the search for lower states, in our DFT code (168 atoms): 42 s on one H100."]}